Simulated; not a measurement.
{"formula": "ZrNiSb", "space_group": "P-6m2", "property": "Mössbauer parameters", "of": {"nucleus": "121Sb"}, "method": {"name": "r²SCAN", "program": "dft", "known_error": "In our tests its isomer shifts missed 16 measured ones by 0.5 mm/s on average, and its quadrupole couplings missed 83 measured ones of various elements, three of them Sb's, by 10% in the median."}, "notes": ["The parameters are for atoms at rest. Velocities are for the γ ray of 37.13 keV. The coupling is eQVzz, for the ground level's tabulated quadrupole moment Q of −543 mb (Stone, IAEA, INDC(NDS)-0833, 2021).", "The isomer shift is against InSb, from the density at the nucleus by a straight line that is fitted to the measured shifts of 16 sites. In our tests that line put InSb itself at +0.47 mm/s, and not at zero. How well it ranks similar crystals hasn't been tested.", "Spin–orbit coupling is left out, which can move the gradients at and beside Sb. In our tests it moved some heavy elements' by next to nothing, and Bi's in Bi₂Se₃ by over half."], "caution": "The crystal's structure or ground state is in some doubt; see the notes after the results.", "structure": {"cell": {"a": 4.154, "c": 3.737}, "sites": [["Zr", "1a", 0, 0, 0], ["Ni", "1d", "1/3", "2/3", 0.5], ["Sb", "1f", "2/3", "1/3", 0.5]], "relaxed_in": "r²SCAN", "starting_structure": "a guess, made by putting other elements into a known structure and scaling its cell"}, "values": {"sites": {"Sb": {"isomer_shift_mm_per_s": 2.89, "quadrupole_coupling_mm_per_s": -0.97, "Vzz_1e21_V_per_m2": 2.22, "asymmetry": 0, "Vzz_axis": "along c"}}}, "ground_state": {"method": "r²SCAN", "program": "dft", "energy_above_hull_meV_per_atom": 138, "magnetic_order": "none"}, "notes_on_the_results": {"notes": ["By Löwdin's projections, Sb's valence shell holds 1.48 s and 3.83 p electrons, of which the p orbital along the axis of Vzz holds 1.30 electrons, and the two across it 1.26 each on average. These counts move charge from anions to cations, so they compare only between sites with like neighbours, and to about 0.03 electron. In our tests an imbalance of under 0.2 electron followed the gradient poorly. In a few test crystals an s electron was worth about −19 mm/s of shift, and a p electron +1.", "The remaining notes are on the crystal's structure and ground state.", "Another structure of this formula, one built by analogy with a form of TiNiSb, in space group F-43m, lies 101 meV per atom below the crystal.", "Another structure of this formula, one from the Materials Project in space group Pnma, lies 96 meV per atom below the crystal."]}, "run_times": {"this_property": ["r²SCAN single point with electric field gradients (3 atoms, 21,870 k-points): 40 s on 16 vCPUs (Intel Xeon).", "r²SCAN single point with electric field gradients (3 atoms, 8,800 k-points): 41 s on 4 vCPUs (Intel Xeon).", "r²SCAN single point (3 atoms, 4,608 k-points): 35 s on 4 vCPUs (Intel Xeon).", "Together these used 16 vCPU-minutes."]}}